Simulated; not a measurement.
{"formula": "Sc2Ti2Sb2N", "space_group": "I4/mmm", "property": "altermagnetism and spin splitting", "method": {"name": "r²SCAN", "program": "dft", "known_error": "Its classing of a given order agreed with a second analysis for all 137 antiferromagnets in our tests, so it is as sure as the calculated order and structure."}, "notes": ["In the calculated order, spins are opposed in half of the Ti–Ti pairs at 2.95 Å and in half at 4.18 Å. The real crystal's pattern can be another.", "The values leave out spin–orbit coupling.", "The remaining notes are on the crystal's structure and ground state.", "r²SCAN can give a metal moments that are too large, or that the real one lacks, and can choose the wrong order."], "caution": "The crystal's structure or ground state is in some doubt; see the notes after the results.", "structure": {"cell": {"a": 4.175, "c": 14.727}, "sites": [["Sc", "4e", 0, 0, 0.1569], ["Ti", "4c", 0, 0.5, 0], ["Sb", "4e", 0, 0, 0.3578], ["N", "2a", 0, 0, 0]], "relaxed_in": "r²SCAN", "starting_structure": "a calculated one from the Alexandria database"}, "values": {"is_altermagnet": false, "largest_spin_moment_within_a_sphere_μB": 0.6}, "ground_state": {"method": "r²SCAN", "program": "dft", "energy_above_hull_meV_per_atom": 83, "magnetic_order": "antiferromagnetic"}, "notes_on_the_results": {"notes": ["It isn't an altermagnet, since a translation takes one spin's atoms to the other's, which makes the two spins' bands the same at every k-point. None of the orders that were searched is one.", "The remaining notes are on the crystal's structure and ground state.", "In its magnetic order, a distortion strains the crystal by up to 0.8% and shifts atoms by up to 0.02 Å, which is averaged out in the structure that is given."]}}